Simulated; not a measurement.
{"formula": "TlAgUS3", "space_group": "Cmcm", "property": "band gap", "method": {"name": "HSE06, without phonons or spin–orbit coupling", "program": "our DFT code", "known_error": "We have no test on such magnets, and in our tests on four magnetic dioxides of actinides HSE06 missed the measured gap by 0.3 eV on average."}, "notes": ["The least direct gap is taken within one spin.", "Spin–orbit coupling, which is left out, may narrow this gap.", "In our tests on 202 insulators with thallium, it took 0.15 eV off the gap in the median, and up to 1.0.", "HSE06's band edges were sought on its k-mesh, at points where the ground state's bands lie at or near their edges, and where its own levels pointed to a narrower gap. So a place that symmetry doesn't fix is usually taken from those bands, and is only rough.", "HSE06 with spin–orbit coupling isn't set up here for magnets.", "Coordinates of k are in the reciprocal axes of the conventional cell.", "The remaining notes are on the crystal's structure and ground state.", "A partly filled 5f shell has several states in r²SCAN, and a calculation can end in one that is up to 0.1 eV per atom above the lowest, with another gap and another ranking of the magnetic orders.", "The ground state's moments on uranium are the spins alone, without the orbital moments that spin–orbit coupling brings. The real moments on uranium, and their order, may be quite different, or they may vanish.", "r²SCAN puts the filled 5f levels of uranium too high and the empty ones too low, so the real gap may be much wider than r²SCAN's.", "r²SCAN+rVV10 can choose the wrong magnetic order, or give one to a crystal that really has none."], "values": {"band_gap_eV": 1.96, "gap_type": "indirect, but nearly direct", "valence_top_at": "near k = (0.33, 1, 0)", "conduction_bottom_at": "zone-boundary point k = (0.5, 0.5, 0.5)", "least_direct_gap_eV": 1.99, "least_direct_gap_at": "near k = (0.36, 1, 0)", "band_gap_with_spin_orbit_eV": null}, "structure": {"cell": {"a": 4.108, "b": 13.486, "c": 10.555}, "sites": [["Tl", "4c", 0, 0.2665, 0.25], ["Ag", "4c", 0, 0.5635, 0.25], ["U", "4a", 0, 0, 0], ["S", "4c", 0, 0.9428, 0.25], ["S", "8f", 0, 0.3697, 0.5324]], "relaxed_in": "r²SCAN+rVV10", "starting_structure": "a calculated one from the Open Quantum Materials Database"}, "ground_state": {"method": "r²SCAN+rVV10", "program": "our DFT code", "energy_above_hull_meV_per_atom": 0, "band_gap_eV": 0.38, "band_gap_with_spin_orbit_eV": 0.0, "magnetic_order": "ferromagnetic"}, "repeats": [{"of": "relaxation and ground state", "report": ["Where the record gives no value, any figure that this repeat has for it isn't a value either.", "VASP relaxed TlAgUS₃ again in r²SCAN+rVV10, from our DFT code's structure but with its own starting spins, with VASP's own PAW files and energies of the elements. Our DFT code's values are in brackets.", "It has space group Cmcm, with a = 4.076 Å (4.108 Å), b = 13.591 Å (13.486 Å), c = 10.582 Å (10.555 Å), and no atom shifted by more than 0.076 Å within the cell.", "Formation energy: −1.090 eV per atom (−1.085).", "Volume: 24.43 Å³ per atom (24.36).", "Net moment: 0.00 μB per formula unit (2.00).", "Largest site moment: 1.89 μB (1.92).", "Magnetism: antiferromagnetic, with no net moment. Spins are opposed in all of the U–U pairs at 4.08 Å and in all at 5.29 Å. The spins form alternating (112) layers, 3.1 Å apart. The pairs that S bridges at over 140° are U–S–U at 5.29 Å (146°), all opposed. The moments within atomic spheres, whose radii are about 0.4 of each atom's shortest bond and so grow with it, are U ±1.89 μB.", "This is the lowest state found from ten collinear starts. On the structure to which parallel spins first relaxed, rougher runs with fewer k-points give the states these energies in meV per U, by the share of U–U pairs that are opposed: this order (all at 4.08 Å, all at 5.29 Å and half at 7.09 Å), −51; all at 4.08 Å, half at 5.29 Å and half at 7.09 Å, −50; all at 4.08 Å, none at 5.29 Å and half at 7.09 Å, −49; none at 4.08 Å, all at 5.29 Å and none at 7.09 Å, −28; parallel, 0. With the full k-points, this state lies 97 meV per U below parallel spins. Relaxing this state failed or led to another, so its structure is not its own minimum. The list leaves out further states, from −28 up. In the list, the states at −28 and 0 are metals.", "The fillings of the 5f orbitals in these states weren't compared, so some of the difference between them may not be a coupling of the spins. A test from parallel spins can end in the filling that they have here, and so can't rule that out.", "VASP gave no result for the bands, so that hasn't been repeated."], "run_times": {"this_calculation": ["The learned potential PET-OMat, finite-difference Hessian to precondition DFT's relaxation, 3 runs: from 8 s (12 atoms) to 11 s (24 atoms) on 4 vCPUs (AMD EPYC), summing to 30 s."]}}], "notes_on_the_results": {"notes": ["Both edges belong to the majority spin."]}, "run_times": {"this_property": ["Our DFT code, HSE06 single point with band energies, 2 runs (12 atoms, 24 k-points, bands at 6 k-points, spin-polarised): 4.9 to 6.4 min each on 16 vCPUs (AMD EPYC).", "Our DFT code, PBEsol+U single point, 2 runs (12 atoms, 12 k-points, spin-polarised): 34 to 59 s each on 4 vCPUs (Intel Xeon).", "Our DFT code, PBEsol+U search for the lowest filling of the orbitals (12 atoms, 12 k-points, spin-polarised, light settings): 5.4 min on 4 vCPUs (Intel Xeon).", "Together these used 3.5 vCPU-hours."]}}